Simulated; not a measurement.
{"formula": "SrAg2GeSe4", "space_group": "I222", "property": "piezoelectric response", "method": {"name": "r²SCAN+rVV10, from the Berry phases and stresses of strained cells, the Born charges and the vibrations at Γ, at 0 K, with the response to a field in r²SCAN", "program": "dft", "known_error": "In our tests of r²SCAN on three crystals like wurtzite, d₃₃ was 2 to 20% from the measured one, and a soft crystal's coefficients, or those whose electrons' and atoms' parts largely cancel, can be much further off."}, "notes": ["The coefficients are the independent ones of one domain, in Voigt's notation, with x along a and y in the plane of a and b. e is for a held strain, and d for a free crystal. Both change sign in the inverted crystal.", "The remaining notes are on the crystal's structure and ground state.", "r²SCAN+rVV10 puts Cu's and Ag's filled d levels too high, so such a compound's gap is typically 0.6 to 1.1 eV too narrow, and can close."], "caution": "Some of these results are doubtful; see the notes after them.", "values": {"largest_longitudinal_e_C_per_m2": null, "largest_longitudinal_d_pC_per_N": null, "largest_shear_d_pC_per_N": null, "size_of_hydrostatic_d_pC_per_N": null, "largest_longitudinal_g_mV_m_per_N": null, "largest_thickness_coupling_k2_percent": null, "largest_shear_thickness_coupling_k2_percent": null, "largest_clamped_film_e31f_C_per_m2": null, "largest_harvesting_figure_GPa": null, "e_C_per_m2": null, "d_pC_per_N": null}, "structure": {"cell": {"a": 7.098, "b": 7.181, "c": 7.883}, "sites": [["Ag", "4i", 0, 0, 0.3111], ["Sr", "2b", 0.5, 0, 0], ["Ge", "2d", 0, 0.5, 0], ["Se", "8k", 0.1927, 0.3061, 0.1685]], "relaxed_in": "r²SCAN+rVV10", "starting_structure": "a calculated one, made by putting other elements into a structure from the Materials Project or the Crystallography Open Database and relaxing it with the learned potential PET-OMat"}, "ground_state": {"method": "r²SCAN+rVV10", "program": "dft", "energy_above_hull_meV_per_atom": 0, "magnetic_order": "none"}, "notes_on_the_results": {"notes": ["The numbers that follow are only as calculated, and are too unsure to count as results. In r²SCAN+rVV10 the least direct gap is only 0.24 eV, under our limit of 0.3 eV, below which the response to a field may not be converged.", "Piezoelectric stress coefficients, with x along a and y in the plane of a and b: e₁₄ = 0.10, e₂₅ = −0.01 and e₃₆ = −0.06 C/m². Strain coefficients, for a free crystal, as calculated but too unsure to count: d₁₄ = 5.8, d₂₅ = −0.7 and d₃₆ = −3.2 pC/N.", "Elastic constants, with the atoms free and no field: C₁₁ = 101, C₁₂ = 45.4, C₁₃ = 35.1, C₂₂ = 53.3, C₂₃ = 30.6, C₃₃ = 52.2, C₄₄ = 16.5, C₅₅ = 17.3 and C₆₆ = 18.7 GPa.", "The longitudinal e is largest in size along (x, y, z) = (0.58, 0.58, 0.58), at +0.01 C/m². Of that, +0.30 comes from the electrons with the atoms held, and −0.29 from the atoms' shifts.", "A plate's most nearly longitudinal thickness vibration has a coupling k² of under 0.1%, however the plate is cut. A shear thickness vibration's k² is up to 0.1%, with the normal along (x, y, z) = (0.71, 0.71, 0.00). Its motion is along (x, y, z) = (0.00, 0.00, 1.00), with an e of 0.04 C/m² in size and a stiffness at zero field of 16.9 GPa. The static permittivity along that normal is 14.7.", "In a film that its substrate holds in the plane, the transverse coefficient e₃₁,f, which is the charge on its faces for a stretch in the plane, is up to 0.10 C/m² in size, with the film's normal along a. With that normal, e₃₁,f is −0.10 C/m² for a stretch along (x, y, z) = (0.00, 0.71, −0.71), against +0.10 for one across that. Of the −0.10, −0.33 comes from the electrons with the atoms held, and +0.23 from the atoms' shifts, to which the vibration at 276 cm⁻¹ (56% Ge and 44% Se, by kinetic energy) gives +0.25. The harvesting figure e₃₁,f²/ε is up to 0.07 GPa, with the normal along a, where the film's relative permittivity is 13.8.", "In size, the largest longitudinal d is 0.4 pC/N, along (x, y, z) = (0.58, 0.58, 0.58). The largest voltage coefficient g of a plate with electrodes on its faces, which is d over the free crystal's permittivity, both along its normal, is 3.2 mV m/N, along (x, y, z) = (0.56, 0.56, 0.61). The largest shear coefficient of any cut is 5.8 pC/N in size, with the field along a, and the shear in the plane normal to the field. The crystal isn't polar, so an equal pressure on all sides gives no polarisation.", "The electrons' and the atoms' parts largely cancel, so e and the figures that follow from it are rough."]}, "run_times": {"this_property": ["r²SCAN+rVV10 finite-difference Γ-point phonons with their ground state (8 atoms, 192 k-points): 65 s on 16 vCPUs (AMD EPYC).", "r²SCAN DFPT permittivity and Born charges with their ground state (8 atoms, 192 k-points, further k-points of its own for the field's response): 53 s on 16 vCPUs (AMD EPYC).", "r²SCAN+rVV10 single point with Berry-phase polarisation (8 atoms, 7×7×7 k-mesh): 38 s on 4 vCPUs (Intel Xeon).", "r²SCAN+rVV10 single point with Berry-phase polarisation, 6 runs (8 atoms, 7×7×7 k-mesh): 8 to 30 s each on 16 vCPUs, summing to 2.1 min.", "Together these used 68 vCPU-minutes."]}}